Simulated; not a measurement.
{"formula": "HfRhPdAu", "space_group": "Pmmm", "property": "vacancy", "of": {"defect": "Pd vacancy", "charge": 0}, "method": {"name": "r²SCAN supercell, relaxed in a fixed cell", "program": "dft", "known_error": "In 25 pure metals the vacancy's energy was 0.3 eV from the measured one on average and up to 1.1 eV off; no alloy or metallic compound was checked, and of magnetic compounds only two oxides, whose O vacancies were 0.3 and 0.9 eV too high."}, "notes": ["It is in a supercell of 48 atoms that repeats every 9.6 Å.", "In the compound the chemical potential of Pd is at most its element's, and wherever it is lower, the vacancy costs less by as much.", "The values leave out spin–orbit coupling."], "values": {"formation_energy_with_its_atom_put_in_its_element_eV": 2.11, "the_same_with_no_atom_moved_eV": 2.23, "element_as": "fcc Pd (space group Fm-3m, ferromagnetic in r²SCAN, unlike the real metal; the moments lower that metal by about 10 meV per Pd atom)", "change_of_net_moment_muB": 0.0}, "structure": {"cell": {"a": 3.82, "b": 4.001, "c": 4.207}, "sites": [["Hf", "1a", 0, 0, 0], ["Rh", "1f", 0.5, 0.5, 0], ["Pd", "1d", 0.5, 0, 0.5], ["Au", "1g", 0, 0.5, 0.5]], "relaxed_in": "r²SCAN", "starting_structure": "a calculated one from the Alexandria database"}, "ground_state": {"method": "r²SCAN", "program": "dft", "energy_above_hull_meV_per_atom": 0, "magnetic_order": "none"}, "notes_on_the_results": {"notes": ["Relaxing moves the nearest atoms: 4 Au by 0.07 Å inwards; 4 Hf by 0.05 Å inwards; 4 Rh by under 0.01 Å.", "A learned potential (PET-OMat) gave DFT its first guess, and found no other low minimum by pushing the atoms around this vacancy.", "The remaining notes are on the crystal's structure and ground state.", "Spin–orbit coupling takes the ground state's density of states at the Fermi level from 0.13 to 0.10 per eV per atom."]}, "run_times": {"this_property": ["The learned potential PET-OMat, relaxations of a supercell with a vacancy (47 atoms, 1 defect position): 21 s on 16 vCPUs (Intel Xeon).", "r²SCAN relaxation in a fixed cell, 2 runs (3×3×3 k-mesh, 4 steps): 32 s (47 atoms) and 70 s (48 atoms) on 16 vCPUs.", "r²SCAN single point, 5 runs: from 21 s (4 atoms, 2,520 k-points) to 5.5 min (47 atoms, 210 k-points) on 16 vCPUs, summing to 11 min.", "r²SCAN single point (4 atoms, 324 k-points): 6 s on 4 vCPUs (AMD EPYC).", "Together these used 3.4 vCPU-hours.", "Its runs, timed or not, include those on the perfect crystal, but not any shared ones behind its element's energy."]}}